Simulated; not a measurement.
{"formula": "MnV2O4", "space_group": "I4_1/a", "property": "relaxed structure and ground state", "method": {"name": "PBE+U (U = 3.9 eV on Mn and 2.4 eV on V)", "program": "dft", "in_general": "The crystal is relaxed with density functional theory in a plane-wave PAW code, using PBE+U, with spin. That is PBE, a GGA functional, with Dudarev's U of 2.4 eV on V, 2.8 eV on Cr, 3.9 eV on Mn, 3.5 eV on Fe, 3.32 eV on Co, 6.2 eV on Ni, 4.38 eV on Mo and 6.2 eV on W. DFT starts from a learned potential's guess (PET-MAD or PET-OMat) where that lies near the starting structure, and from the starting structure too where the guess goes far. A few collinear magnetic orders are tried wherever a moment survives, and the relaxation keeps the starting symmetry unless such an order, or an order of the orbitals, lowers it. All this is at 0 K, for perfectly ordered crystals, without zero-point energy, spin–orbit coupling or long-range dispersion forces. Each U acts on the metal's d orbitals, made orthogonal to its neighbours' orbitals. The values are those that Wang et al. use (2021, Sci. Rep. 11, 15496), but we refitted V's, Cr's and Fe's to measured enthalpies, since theirs act on other orbitals and are too strong on these. With a U the d electrons can settle in several states, so the DFT code searches for the lowest within the cell. Where its orbitals have less symmetry than the crystal, the atoms are free to follow.", "caveats": ["The reference energies of O₂, F₂, Cl₂ and each metal with a U, and most values of U, were fitted to measured formation enthalpies, which may have included this crystal's."]}, "values": {"volume_Å3_per_atom": 11.49, "density_g_per_cm3": 4.56, "formation_energy_eV_per_atom": -2.405, "band_gap_eV": 1.43, "least_direct_gap_eV": 1.6, "magnetic_order": "antiferromagnetic", "net_spin_moment_μB_per_formula_unit": 0.0, "largest_atomic_spin_moment_μB": 4.06}, "structure": {"origin_choice": 2, "cell": {"a": 6.138, "c": 8.541}, "sites": [["Mn", "4a", 0, 0.25, 0.125], ["V", "8d", 0, 0, 0.5], ["O", "16f", 0.0088, 0.026, 0.7366]], "relaxed_in": "PBE+U (U = 3.9 eV on Mn and 2.4 eV on V)", "starting_structure": "a measured one from the Crystallography Open Database", "before_relaxation": {"space_group": "Fd-3m", "origin_choice": 2, "cell": {"a": 8.52}, "sites": [["Mn", "8a", 0.125, 0.125, 0.125], ["V", "16d", 0.5, 0.5, 0.5], ["O", "32e", 0.2633, 0.2633, 0.2633]]}}, "measured": ["Measured at an unlisted temperature, in space group Fd-3m: a = 8.520 Å (Comptes Rendus Hebdomadaires des Seances de l'Academie des Sciences 255, 2244, 1962; COD 9014940). The relaxed volume is 4.1% larger. The relaxed crystal is less symmetric than the measured one: its cell's shape differs by strains of up to 1.1%, and its atoms are displaced by up to 0.05 Å."], "notes_on_the_results": {"notes": ["Relaxed MnV₂O₄: space group I4_1/a, 14 atoms in the primitive cell, 11.49 Å³ per atom, 4.56 g/cm³", "The crystal began in space group Fd-3m with 14 atoms in the primitive cell, and lost some of that symmetry.", "Neighbours: Mn has 4 O at 2.07 Å [MnO₄ tetrahedron]. V has 6 O (2 at 2.02, 2 at 2.03 and 2 at 2.10 Å) [VO₆ octahedron, angles 82 to 98°]. O has 3 V (1 at 2.02, 1 at 2.03 and 1 at 2.10 Å) and 1 Mn at 2.07 Å. The shortest V–V distance is 3.04 Å, Mn–V 3.55 Å and Mn–Mn 3.74 Å.", "Formation energy: −2.405 eV per atom, from Mn's fitted energy, V's fitted energy and O₂'s fitted energy.", "Magnetism: antiferromagnetic, with no net moment. Spins are opposed in half of the V–V pairs at 3.04 Å and in all at 3.07 Å. The spins form (110) layers 1.1 Å apart, two up and two down. In the usual cubic axes of the undistorted crystal, they are (100) layers. The moments within atomic spheres, whose radii are about 0.4 of each atom's shortest bond and so grow with it, are Mn ±4.06, V ±1.52, O 0.00 μB.", "This is the lowest state found from 27 collinear starts. On the structure relaxed from parallel spins, rougher runs with fewer k-points give the states these energies in meV per Mn or V atom, by the share of pairs that are opposed: Mn opposed to V (none of V–V at 3.04 Å, none at 3.06 Å and all of Mn–V at 3.58 Å), −24; none of V–V at 3.04 Å, 4/5 at 3.06 Å and half of Mn–V at 3.58 Å, −22; half of V–V at 3.04 Å, 3/5 at 3.06 Å and 3/8 of Mn–V at 3.58 Å, −22; all of V–V at 3.04 Å, 2/5 at 3.06 Å and 3/4 of Mn–V at 3.58 Å, −19.4; this order (all of V–V at 3.04 Å, 3/5 at 3.06 Å and half of Mn–V at 3.58 Å), −17.8; parallel, 0. With each relaxed and with the full k-points, this state lies 26 meV per Mn or V atom below parallel spins. The order that is lowest in the list ends 1.4 meV per Mn or V atom above this one. The list leaves out further states, from −19.9 up.", "Occupations of the d shells' natural orbitals, out of 1 for each spin, with U = 3.9 eV on Mn and 2.4 eV on V: Mn, majority 1.00 × 2, 0.99 × 3 and minority 0.07 × 3, 0.03 × 2; V, majority 0.99, 0.97, 0.28, 0.24, 0.14 and minority 0.23, 0.20, 0.10, 0.07 × 2.", "These electrons may settle in several states, and this is the lowest that a search found in this cell. Their orbitals have less symmetry than the starting structure, and the atoms were free to follow. A run that starts from free atoms' orbitals, with high parallel spins, ends instead in a metal. Before any relaxation, that lies 65 meV per atom above the lowest state that a search of the orbitals finds.", "Band gap (PBE+U): 1.43 eV, indirect, from the zone-boundary point k = (0.5, 0.5, 0) to Γ. The least direct gap is 1.60 eV, at the zone-boundary point k = (0.5, 0.5, 0). Here k is in the reciprocal axes of the conventional cell."]}, "run_times": {"this_calculation": ["PBE+U single point (14 atoms, 4×4×4 k-mesh, spin-polarised): 4 s on 4 vCPUs (AMD EPYC).", "PBE+U search for the lowest filling of the orbitals, 4 runs (14 atoms, spin-polarised, light settings): from 18 s (3×3×3 k-mesh) to 2.5 min (16 k-points) on 4 vCPUs (AMD EPYC), summing to 6.3 min.", "PBE+U single point, 41 runs (spin-polarised): from 7 s (14 atoms, 3×3×3 k-mesh, light settings) to 53 s (14 atoms, 48 k-points, light settings) on 4 vCPUs, summing to 14 min.", "PBE+U relaxation (14 atoms, 4×4×4 k-mesh, spin-polarised, 8 steps): 28 s on 4 vCPUs (AMD EPYC).", "PBE+U relaxation, 9 runs (spin-polarised): from 9 s (14 atoms, 6×6×6 k-mesh, 2 steps) to 40 s (14 atoms, 60 k-points, 8 steps) on 16 vCPUs, summing to 3.3 min.", "PBE+U single point with band energies, 2 runs (14 atoms, 6×6×6 k-mesh, spin-polarised): 16 s (bands at 51 k-points) and 38 s (bands at 228 k-points) on 16 vCPUs.", "Together these used 2.5 vCPU-hours."]}}